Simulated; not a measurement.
{"formula": "Cs3RbPu2Br9", "space_group": "C2/m", "property": "relaxed structure and formation energy", "method": {"name": "r²SCAN+U (U = 1 eV on Pu)", "program": "dft", "known_error": "On 18 oxides and halides of Np and Pu in our tests, each left out of the fit of its elements' energies, it missed measured formation enthalpies by 0.04 eV per atom on average, but, partly against estimated enthalpies, it put some halides 0.05 to 0.27 too low."}, "notes": ["A learned potential took the relaxation's first steps, and DFT finished it. No distortion of lower symmetry was looked for, except any that an order of spins or orbitals brings, so the crystal may be unstable against one.", "The values with spin–orbit coupling rest on a further run, with no atom moved and the spins started along c. All the others leave it out.", "The hull is built from a list of measured and predicted phases of these elements, in the same method. Most of those were relaxed by a learned potential and then loosely by DFT, which in a few left the potential's cell as it was.", "The energies of the metals with a U, and of O₂, F₂ and Cl₂, each have a shift that is fitted to measured formation enthalpies.", "The density takes Pu's mass number as 244.", "The states at the Fermi level are averaged over about 0.1 eV.", "A label such as Cs1 counts that element's sites, in the structure's order.", "The formation energy is relative to bcc Cs, bcc Rb, Pu's fitted energy and solid Br₂.", "Our list of phases has no other structure of this formula, so none was compared.", "In our tests, r²SCAN+U put plutonium's dihalides, Pu₂Cl₅ and Pu₂Br₅ 40 to 110 meV per atom below mixtures of the metal and the trihalide. That is doubtful, since a study of the phase diagram of Pu and PuCl₃ found no lower chloride (Los Alamos report LADC-5728).", "The moments on plutonium are the spins alone, without the orbital moment, which opposes the spin and is usually as large or larger. The real moments on plutonium, and their order, may be quite different, and in many such metals they vanish. With five 5f electrons plutonium's real moment is about 1 μB at most, and with six it is zero, so a larger spin here doesn't mean a larger real moment.", "Plutonium has no stable isotope, so this crystal is radioactive.", "The formation energy isn't corrected for spin–orbit coupling.", "r²SCAN+U can choose the wrong magnetic order, or give one to a crystal that really has none."], "caution": "Some of these results are doubtful; see the notes after them.", "values": {"formation_energy_eV_per_atom": -2.017, "energy_above_hull_meV_per_atom": 15, "band_gap_eV": 0.0, "states_at_fermi_level_per_eV_per_atom": 0.43, "unenhanced_sommerfeld_coefficient_mJ_per_K2_per_mol_of_atoms": 1.0, "density_g_per_cm3": 4.16, "volume_Å3_per_atom": 45.0, "magnetic_order": "ferromagnetic", "kind_of_order_is_decided_in_this_method": false, "net_moment_μB_per_formula_unit": 11.0, "band_gap_with_spin_orbit_eV": 0.0, "states_at_fermi_level_with_spin_orbit_per_eV_per_atom": 0.44, "dimensions_of_bonding": 3, "is_polar": false, "nearest_neighbours_Å": {"Pu–Br": 2.85, "Rb–Br": 3.35, "Cs–Br": 3.84}, "neighbours": {"Cs1": "12 Br at 3.98 to 4.14 Å [CsBr₁₂ cuboctahedron]", "Cs2": "9 Br at 3.84 to 4.15 Å", "Rb": "6 Br at 3.35 Å", "Pu": "6 Br at 2.85 to 3.02 Å [PuBr₆ octahedron, angles 86 to 97°]", "Br1 and Br2": "2 Pu at 3.01 to 3.02 Å (180° apart) and 4 Cs at 3.84 to 4.13 Å", "Br3 and Br4": "1 Pu at 2.85 to 2.86 Å, 1 Rb at 3.35 Å and 3 Cs at 3.98 to 4.15 Å"}, "lowest_mixture_of_other_formulas": [{"formula": "Cs3PuBr6", "space_group": "P2_1/c", "share_of_atoms": 0.505, "formation_energy_eV_per_atom": -2.081, "structure_is_by_analogy": true}, {"formula": "Cs4Pu6Br19", "space_group": "I23", "share_of_atoms": 0.351, "formation_energy_eV_per_atom": -2.036, "structure_is_from": "Alexandria"}, {"formula": "RbBr", "space_group": "Fm-3m", "share_of_atoms": 0.133, "formation_energy_eV_per_atom": -1.989, "structure_is_from": "the Materials Project"}, {"formula": "Pu", "share_of_atoms": 0.01}], "energy_above_that_mixture_meV_per_atom": 15}, "structure": {"cell": {"a": 14.226, "b": 8.256, "c": 11.494, "beta": 90.49}, "sites": [["Cs", "2a", 0, 0, 0], ["Cs", "4i", 0.33, 0, 0.7368], ["Rb", "2c", 0, 0, 0.5], ["Pu", "4i", 0.3347, 0, 0.1616], ["Br", "2b", 0, 0.5, 0], ["Br", "4e", 0.25, 0.25, 0], ["Br", "4i", 0.1675, 0, 0.2964], ["Br", "8j", 0.0764, 0.2396, 0.7158]], "relaxed_in": "r²SCAN+U (U = 1 eV on Pu)", "before_relaxation": {"source": "a calculated one from the Alexandria database", "space_group": "P-3m1", "cell": {"a": 8.29, "c": 11.455}, "sites": [["Cs", "1a", 0, 0, 0], ["Cs", "2d", "1/3", "2/3", 0.2692], ["Rb", "1b", 0, 0, 0.5], ["Pu", "2d", "1/3", "2/3", 0.8409], ["Br", "3e", 0.5, 0, 0], ["Br", "6i", 0.1641, 0.8359, 0.71]]}}, "notes_on_the_results": {"notes": ["The crystal's relaxation began in space group P-3m1 with 15 atoms in the primitive cell, and didn't keep that symmetry.", "Through its 6 Br, Pu shares corners with 3 Pu (Pu–Br–Pu 180°). That count leaves out Cs and Rb.", "The lowest calculated mixture of competing phases rests on the fitted energy of Pu, with which that metal's compounds can be off by 1 eV for each of its atoms. Alloys and other metal-rich compounds of Pu are left out in r²SCAN+U, and one of them might lower the mixture.", "The magnetic order is undecided, since the lowest states are too close to rank with confidence.", "Occupations of the f shells' natural orbitals, out of 1 for each spin, with U = 1 eV on Pu: Pu, majority 1.00 × 4, 0.99, 0.52, 0.04 and minority 0.02 × 3, 0.01 × 3, 0.00. These 5f orbitals are found without spin–orbit coupling, which would mix them, so the real states are combinations of them.", "The electrons with a U may settle in several states, and this is the lowest that a search found in this cell. The orbitals with a U have less symmetry than the starting structure, and the atoms were free to follow. An order of f orbitals can distort a crystal far more here than it really does.", "Any gap is under 0.05 eV. Its Fermi level lies about 0.2 eV above a gap of about 0.9 eV, with 1 electron between them for every 15 atoms, and about 0.1 eV below a gap of about 0.6 eV, with 1 hole between them for every 15 atoms.", "The crystal comes out as a metal with its U, which suits insulators: a U favours moments, and an order of charges or orbitals that would open a gap can be missed."]}, "run_times": {"relaxation_and_ground_state": ["The learned potential PET-OMat, first guess at the structure, which DFT may not use (15 atoms): 8 s on 4 vCPUs (Intel Xeon).", "r²SCAN+U single point, 10 runs (15 atoms, spin-polarised): from 29 s (9 k-points, light settings) to 11 min (18 k-points) on 4 vCPUs (Intel Xeon), summing to 50 min.", "r²SCAN+U single point, 14 runs (spin-polarised, light settings): from 30 s (15 atoms, 48 k-points) to 1.9 min (30 atoms, 24 k-points) on 16 vCPUs, summing to 12 min.", "r²SCAN+U search for the lowest filling of the orbitals, 3 runs (15 atoms, spin-polarised, light settings): from 37 s to 6.8 min (both of those: 4 k-points) on 4 vCPUs (Intel Xeon), summing to 12 min.", "r²SCAN+U relaxation, 5 runs (spin-polarised): from 3.0 min (15 atoms, 64 k-points, 2 steps) to 66 min (15 atoms, 64 k-points, 26 steps) on 16 vCPUs, summing to 91 min.", "r²SCAN+U single point with band energies, 2 runs (15 atoms, 144 k-points, spin-polarised): 1.8 min (bands at 21 k-points) and 3.7 min (bands at 114 k-points) on 16 vCPUs (Intel Xeon).", "r²SCAN+U single point with density of states (15 atoms, 36 k-points, 288-point k-mesh for the density of states, spin-polarised): 64 s on 16 vCPUs (AMD EPYC).", "r²SCAN+U+SOC single point with density of states (15 atoms, 36 k-points, 288-point k-mesh for the density of states): 13 min on 16 vCPUs (Intel Xeon).", "Together these used 37 vCPU-hours."]}}